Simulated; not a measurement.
{"formula": "Mn3ZnGa2", "space_group": "P4/mmm", "property": "optical response and colour of a metal", "method": {"name": "r²SCAN", "program": "dft", "known_error": "In our tests on 21 metals, its reflectance near 633 nm missed the measured one by 4 percentage points in the median, but by 19 to 28 in copper, TiN and AuAl₂, and in an earlier test by 38 in VN."}, "notes": ["The spectrum is that of independent particles, without local fields or spin–orbit coupling. The free electrons' damping isn't calculated, but taken as 0.1 eV. The transitions between bands are smeared by 0.1 eV, and their lifetimes, which would smooth peaks and dips, are left out.", "A reflectance is a flat surface's at normal incidence, and the colour is that of its mirror reflection in daylight. They and ε are means over polarisations. The film is free-standing and has that mean ε, and the sunlight is AM1.5G. The sphere is far smaller than the wavelength, and a value for a range is a mean over photon energy.", "These are the figures of the magnetic order that is given, and can change much with that order. The plasma energy and colour can be far off if the moments are false.", "The lowest plasmon is taken as the first energy at which ε₁ rises through zero with an ε₂ under 2, or under 5 if that zero is sharp. The strongest peak of energy loss can lie far higher. Over 8 eV ε₁ often grazes zero, so the plasmon can be many eV wide, and another zero could have counted. Its energy hasn't been tested against measurement.", "The remaining notes are on the crystal's structure and ground state.", "r²SCAN can give a metal moments that are too large, or that the real one lacks, and can choose the wrong order.", "r²SCAN's large moments on Mn made several metals' volumes over 5% too large in our tests."], "caution": "The crystal's structure or ground state is in some doubt; see the notes after the results.", "structure": {"cell": {"a": 2.796, "c": 10.811}, "sites": [["Mn", "1a", 0, 0, 0], ["Mn", "2g", 0, 0, 0.3331], ["Zn", "1d", 0.5, 0.5, 0.5], ["Ga", "2h", 0.5, 0.5, 0.1674]], "relaxed_in": "r²SCAN", "starting_structure": "a calculated one from the Alexandria database"}, "values": {"unscreened_plasma_energy_of_free_electrons_eV": 4.39, "least_unscreened_plasma_energy_over_polarisations_eV": 3.75, "polarisation_of_plasmon_and_onset": "along c", "lowest_plasmon_eV": 15.52, "interband_onset_eV": null, "reflectance_percent": {"450 nm": 49, "550 nm": 50, "633 nm": 51, "650 nm": 51}, "permittivity_at_633_nm": {"ε1": 3.7, "ε2": 17}, "interband_ε2": {"0.5 eV": 50, "0.75 eV": 38, "1 eV": 29, "1.25 eV": 23, "1.5 eV": 20, "2 eV": 17, "3 eV": 16, "5 eV": 8.5}, "colour_CIELAB": {"L*": 76, "a*": 0, "b*": 1, "C*": 1}, "sunlight_absorbed_by_an_opaque_piece_percent": 44, "daylight_through_a_10_nm_film_percent": 24, "width_of_hyperbolic_range_eV": 0.0, "absorption_of_a_small_sphere_in_water_um2_per_um3": {"400 to 700 nm": 14, "700 to 1350 nm": 5.6}, "mean_interband_ε2_from_800_to_2500_nm": 30}, "ground_state": {"method": "r²SCAN", "program": "dft", "energy_above_hull_meV_per_atom": 26, "magnetic_order": "ferrimagnetic"}, "notes_on_the_results": {"notes": ["The free electrons' plasma energy is 4.39 eV (3.8 across c and 5.5 along c). The plasmon is given for light polarised along c, where the crystal conducts best. That polarisation's ε₁ first rises through zero at 2.19 eV, but with an ε₂ of 13 that is too damped to count as a plasmon. The lowest zero that is sharp, or has little loss, is the plasmon at 15.52 eV.", "For light polarised along c, the ε₂ of the transitions between bands is already over 1 at 0.3 eV, the lowest energy that is looked at, so no onset is given. A clear window, in which it stays under 1 just above the plasmon, is looked for only where the plasmon lies under 5 eV.", "At 633 nm, by axis, ε is 7.9 + 19i across c and −4.7 + 13i along c. Depending on the polarisation, it reflects 49% across c and 55% along c, a contrast of 7 points by the unrounded values.", "The absorption of a small sphere of it in water has no strong, clear peak between 0.5 and 5 eV, but rises to 61 μm² per μm³ by 5 eV. The sphere's plasmon needs ε₁ near −3.5 and a small ε₂.", "From 0.98 eV to 2.19 eV, ε₁ is negative for one polarisation and positive for another, and that is the widest of several such stretches. But to count as hyperbolic it has to be larger in size than ε₂ in both, and no such range is 0.05 eV wide. Within that stretch it comes nearest at 1.91 eV, where ε is 7.6 + 19i across c and −5.5 + 14i along c.", "The remaining notes are on the crystal's structure and ground state.", "Against the structure on which the magnetic orders were first compared, the lowest one's relaxation strains the crystal by up to 3.5%."]}, "run_times": {"this_property": ["r²SCAN single point with independent-particle optics (6 atoms, 1,296 k-points, 324-point k-mesh for the optics, 87 bands, k·p interpolation between the k-points, spin-polarised): 83 s on 4 vCPUs (AMD EPYC)."]}}